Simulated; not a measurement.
{"material": "amorphous Si₆₇Li₃₃ oxide", "nominal_atomic_percent": {"Li": 13.17, "O": 60.08, "Si": 26.75}, "how_its_cells_were_made": "The learned potential PET-MAD-S 1.6 cooled 6 melts of about 99 atoms (starting temperature 4000 to 4400 K) at 110 to 120 K/ps, with its pressure corrected to DFT's, to 45% of their starting temperature, and then to 300 K in a few ps. VASP, in r²SCAN+rVV10 without spin, then relaxed each glass's atoms and volume at 0 K. Springs kept the hot anions from pairing. So fast a quench leaves more disorder than a real glass has, and the composition may really crystallise or unmix.", "cell": "Number 6 of 6. One cell's values scatter about the glass's.", "atoms_in_the_cell": {"Li": 12, "O": 58, "Si": 26}, "structure": {"method": "A learned potential's quench, last relaxed in r²SCAN+rVV10 by our DFT code.", "cubic_cell_side_angstrom": 10.651, "positions_angstrom": {"Li": [[4.0, 5.76, 10.05], [2.74, 8.12, 0.69], [1.78, 1.74, 9.11], [10.4, 1.84, 7.52], [2.44, 2.82, 4.16], [1.65, 9.84, 8.95], [4.56, 5.32, 2.32], [1.13, 3.61, 6.55], [2.68, 10.57, 3.49], [6.39, 10.35, 2.8], [0.71, 9.89, 0.71], [5.3, 8.53, 0.78]], "O": [[8.53, 3.24, 1.91], [4.48, 0.07, 0.06], [2.7, 9.57, 1.77], [9.63, 5.19, 8.36], [5.48, 1.64, 3.53], [5.74, 4.93, 5.71], [8.49, 7.66, 8.46], [3.48, 8.66, 7.61], [0.89, 3.31, 8.48], [8.91, 0.78, 6.28], [1.1, 5.75, 9.65], [10.12, 5.2, 2.69], [10.54, 10.14, 2.58], [1.46, 1.25, 3.8], [7.92, 4.93, 4.05], [7.03, 0.08, 4.61], [5.96, 8.53, 8.49], [7.93, 10.29, 8.8], [2.44, 2.43, 5.96], [7.77, 5.62, 1.5], [9.03, 1.6, 10.33], [5.79, 1.76, 9.05], [5.57, 8.7, 2.68], [4.81, 8.73, 5.27], [8.62, 8.34, 2.41], [1.19, 8.4, 10.19], [7.51, 2.62, 5.09], [3.38, 1.35, 2.01], [5.32, 5.67, 0.64], [4.59, 3.67, 7.7], [9.45, 1.52, 3.86], [5.42, 2.45, 0.97], [6.69, 7.1, 4.55], [9.32, 9.29, 4.76], [10.06, 3.11, 6.04], [10.13, 3.94, 10.64], [7.26, 5.57, 9.4], [1.13, 0.56, 7.59], [9.73, 7.04, 0.32], [2.87, 10.41, 5.7], [7.86, 5.9, 6.66], [7.14, 7.71, 0.3], [0.23, 7.66, 3.46], [4.03, 7.68, 10.04], [3.22, 5.31, 5.97], [4.21, 6.65, 3.79], [3.54, 1.19, 7.93], [0.08, 1.89, 1.61], [1.88, 0.5, 10.47], [5.53, 1.56, 6.31], [3.96, 3.74, 2.96], [1.76, 5.63, 3.87], [1.41, 6.55, 1.41], [6.92, 0.38, 0.47], [9.13, 9.6, 0.27], [4.68, 6.27, 7.91], [7.53, 9.13, 6.55], [2.42, 7.76, 5.37]], "Si": [[5.37, 7.86, 3.99], [3.03, 0.2, 0.88], [7.47, 8.88, 8.12], [3.39, 8.92, 6.01], [5.61, 1.22, 10.57], [4.51, 7.81, 8.54], [0.14, 4.47, 9.24], [7.1, 5.69, 5.24], [9.08, 2.15, 5.31], [9.59, 2.67, 0.8], [8.56, 4.74, 2.57], [6.8, 6.05, 0.27], [0.12, 1.09, 3.04], [4.87, 2.06, 7.72], [0.67, 6.98, 10.62], [8.24, 10.14, 5.57], [9.85, 8.87, 3.32], [2.91, 6.34, 4.75], [4.54, 2.41, 2.37], [8.29, 0.17, 10.27], [8.29, 6.05, 8.22], [4.58, 5.03, 6.83], [6.33, 1.55, 4.91], [8.64, 8.13, 0.8], [2.38, 1.03, 6.69], [0.68, 6.24, 2.83]]}}, "density": {"method": "The volume that VASP's r²SCAN+rVV10 gave after the learned potential's quench.", "known_error": "It was 4% from the measured density (root mean square) in 45 oxide glasses and dense films.", "g_per_cm3": 2.39}, "thermal_conductivity": {"method": "Calculated by the harmonic theory of Allen and Feldman, in r²SCAN+rVV10 without spin, by our plane-wave PAW DFT code. That relaxed the cell's atoms again at its volume, to 0.003 eV/Å, and found its force constants by perturbation theory, at 500 eV and Γ. They were interpolated to 4×4×4 wavevectors, with the long-ranged forces of the Born charges. A mode's diffusivity sums its couplings to the others by the heat flux, and we gave that sum's delta function a Gaussian's standard deviation of 1.5 meV, which is four spacings of the lower half of the modes. The modes have Bose–Einstein statistics, and the structure is frozen at every temperature. Anharmonicity, the long free paths of sound waves, any electrons' heat and a film's interfaces are left out.", "known_error": "It usually reads low, and it failed its check on films. For about 55 bulk oxide glasses at room temperature, it gave a median 0.8 of the measured value, and 0.65 to 1.1 for eight in ten. About a quarter of those were measured as diffusivities, which we multiplied by our own heat capacities. For 19 oxide and nitride films the median was 0.8 too, but that range was 0.5 to 1.6, and it predicted the changes between one laboratory's films no better than assuming none. In–Zn and In–Ga–Zn oxides read 0.45 to 0.75, and no oxide of Hf or Zr could be checked. Other temperatures are nearly unchecked, and the cold values can be much lower still, as Si₃N₄'s was at 100 K.", "at_300_k_w_per_m_k": 0.978, "along_x_y_and_z_at_300_k_w_per_m_k": [0.829, 0.956, 1.15], "by_temperature_w_per_m_k": {"100 K": 0.46, "150 K": 0.659, "200 K": 0.8, "250 K": 0.902, "300 K": 0.978, "400 K": 1.08, "500 K": 1.15, "600 K": 1.19}}, "dielectric_response": {"method": "Perturbation theory in r²SCAN+rVV10 by our DFT code, on a shifted 2×2×2 mesh, with the ions' part from the harmonic modes at Γ. One soft mode can dominate that part in a cell.", "known_error": "These weren't themselves checked against measurements. In 356 oxide cells both constants were a median 2% above those of a method in VASP, whose static constant erred by about 25% against measured oxides. That one was 1.6 to 1.8 times too high for five of nine films with much La or Zr, and only 0.4 to 0.6 of the four highest measured constants, those of Nb₂O₅, SrTa₂O₆, LaLuO₃ and a bismuth borate.", "electronic_dielectric_constant": 2.33, "static_dielectric_constant": 5.26, "mean_born_charges_e": {"Li": 1.05, "O": -1.63, "Si": 3.16}}, "run_times": ["r²SCAN+rVV10 relaxation, perturbation theory with a field and Allen–Feldman sums in our DFT code (96 atoms): 360 s on 16 vCPUs (AMD EPYC)."]}